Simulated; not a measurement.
{"fragment": "CH3CO", "formula": "C2H3O", "face": "Co(0001)", "about": "Part of a network of reactions for the thermal atomic layer deposition of Co on itself. The slab was cut from the crystal at rev-vdW-DF2's lattice (a = 2.478, c = 4.003 Å), and is 6.0 Å thick, with its lowest 50% of atoms held. It's a magnet in rev-vdW-DF2, with up to 1.7 μB on an atom, and the learned potentials that proposed its structures take no spin. In rev-vdW-DF2's tests of this slab with Cl, CO and an adatom, a finer k-mesh than the energies' moved an energy of adsorption by up to 0.02 eV (1.2%), a wider cell (where the site was the same) by 0.01 eV (0.7%), and more held layers by 0.02 eV (0.9%), where the percentages are of those energies' mean size. r²SCAN+rVV10 makes the clean slab a stronger magnet than rev-vdW-DF2 does (1.80 μB an atom against 1.67), and can stand apart on it: counted from CH₄ and H₂, it puts a C atom 0.67 eV higher, against at most 0.13 on the pure metals without spin.", "method": "Plane-wave PAW DFT. rev-vdW-DF2 made the structures and vibrations, from starts that learned potentials proposed, and r²SCAN+rVV10, optB88-vdW and RPBE are single points on those structures. optB88-vdW is close kin to rev-vdW-DF2, so their agreement shows little, and RPBE has no dispersion, so it binds large fragments too weakly. A star marks what is adsorbed. Each fragment is alone in its cell on a clean face, where a film that grows is crowded and rough. Energies are electronic, with no zero-point energy unless they say so. The slab is Co64, with its lowest 32 atoms held, in a cell of 0.85 nm² by 22.5 Å, with a dipole correction. Its k-mesh is 2×2 shifted for structures and 3×3 shifted for energies, which are extrapolated from a Gaussian smearing of 0.2 eV. Each energy had a search for lower electronic states. rev-vdW-DF2's also tested for a magnet, and the other methods have spin only where it found one. Free molecules and solids were relaxed in rev-vdW-DF2 too, in cells and meshes of their own, and each method has one cutoff for them and the slab. Atoms count as bonded within 1.22 times the sum of their covalent radii plus 0.1 Å, and hollows of different stacking aren't told apart. Wavenumbers are with the slab held still, so by the reduced mass the stretch of a bond to one of its atoms is too low, by up to about half where that atom is much the lighter.", "search": "The learned potential PET-MAD relaxed 112 starts, which were made by docking it at random sites. It then tried 64 changes to the lowest. Another learned potential relaxed 144 more starts. DFT relaxed 5 of the proposed structures.", "known_errors": ["Against 9 binding energies of H, O and small molecules on Ru, Rh and Ir, derived from measurements, the mean absolute error was 0.33 eV (29% of the mean size) in rev-vdW-DF2, 0.49 (43%) in r²SCAN+rVV10, 0.33 (29%) in optB88-vdW and 0.29 (25%) in RPBE. In rev-vdW-DF2, all of them were too strong. RPBE's error is mostly that of NH₃ and two alkanes, which it binds too weakly or not at all. In rev-vdW-DF2, 7 differences between them of over 0.2 eV (0.61 on average) were 25% off, and 100% had the right sign. So rev-vdW-DF2 missed our pass mark (0.2 eV and 25%, with differences under 50% off and 85% right in sign). Trends between faces are barely tested. No measured case had a halogen, a precursor or a large ligand, or was on Mo or a compound.", "A random 75 early fragments were searched again, about three times as hard and from another seed. In rev-vdW-DF2 that found a state over 0.1 eV lower (3% of a mean formation energy) in 6 of them, by at most 0.8 eV. The larger ones among them had had about 50 to 65 starts on PET-MAD, where later ones have 112."], "first_starts_that_became_something_else_on_PET-MAD": {"CHCO* + 2 H*": 4, "CH2CO* + H*": 1}, "formation_energy_eV": {"reaction": "2 CH4(g) + H2O(g) → CH3CO* + 3.5 H2(g)", "rev-vdW-DF2": 1.74, "r²SCAN+rVV10": 1.99, "optB88-vdW": 1.7, "RPBE": 2.83, "range": "1.13 eV, 55% of their mean size (0.29 eV without RPBE)", "signs": "agree"}, "in_rev-vdW-DF2": {"bonded": "C to 2 Co; O to 2 Co", "bonds_to_the_slab_Å": {"C5–Co(s)": [1.87, 2.12], "O6–Co(s)": [2.0, 2.1]}, "own_bonds_Å": {"C1–H2": 1.1, "C1–H3": 1.1, "C1–H4": 1.1, "C1–C5": 1.5, "C5–O6": 1.32}, "bader_charge_e": -0.57, "bader_charges_e": {"C1": 0.02, "H2": 0.04, "H3": 0.04, "H4": 0.02, "C5": 0.36, "O6": -1.05}, "work_function_eV": {"clean": 5.21, "with_it": 4.71}, "d_band_centre_of_the_bonded_atoms_when_clean_eV": -1.39, "moment_of_the_cell_μB": {"clean": 106.89, "with_it": 105.73}, "largest_move_of_a_slab_atom_Å": 0.11, "wavenumbers_cm-1": "87 128 137 177 228 321 353 556 910 946 1067 1199 1323 1400 1407 2921 2984 3028", "poses_and_their_eV_above_it_on_the_structures_mesh": [["C to 2 Co; O to 2 Co", 0.0], ["C to 2 Co; O to 2 Co", 0.02], ["C to 1 Co; O to 1 Co", 0.07]], "structure_Å": "C1 0.00 0.00 2.87; H2 -0.55 -0.80 3.40; H3 0.83 0.33 3.52; H4 -0.66 0.86 2.69; C5 0.58 -0.54 1.60; O6 1.14 -1.73 1.69; Co(s) -0.24 -1.80 0.10; Co(s) 1.03 0.41 0.05; Co(s) 2.30 -1.82 0.07"}, "run_times": ["a search for a fragment's poses with the learned potential PET-MAD (70 atoms): 430 s on 16 vCPUs (Intel Xeon).", "relaxations with a learned potential, and not DFT (70 atoms): 17 s on one shared H100.", "rev-vdW-DF2 relaxation of a slab, 6 runs (64 to 70 atoms): 82 to 527 s each on 16 vCPUs (AMD EPYC, Intel Xeon).", "rev-vdW-DF2 single point on a slab, with a search for lower electronic states, 4 runs (64 to 70 atoms): 138 to 314 s each on 16 vCPUs (AMD EPYC, Intel Xeon).", "r²SCAN+rVV10 single point on a slab, with a search for lower electronic states, 2 runs (64 to 70 atoms): 241 to 837 s each on 16 vCPUs (AMD EPYC, Intel Xeon).", "optB88-vdW single point on a slab, with a search for lower electronic states, 2 runs (64 to 70 atoms): 169 to 277 s each on 16 vCPUs (Intel Xeon).", "RPBE single point on a slab, with a search for lower electronic states, 2 runs (64 to 70 atoms): 124 to 138 s each on 16 vCPUs (AMD EPYC).", "rev-vdW-DF2 force constants of an adsorbate by finite differences in the DFT code (70 atoms): 837 s on 16 vCPUs (AMD EPYC)."]}